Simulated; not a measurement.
{"formula": "C11H18Cl2N4OPdS", "space_group": "P-1", "property": "refractive index and optical absorption", "method": {"name": "r²SCAN+rVV10 by independent particles, moved to HSE06's gap, without excitons, local fields, phonons or spin–orbit coupling", "program": "dft", "known_error": "In our tests on three crystals of molecules or rare-gas atoms the refractive index was 6 to 9% too high, partly because their relaxed cells are denser than the measured ones."}, "notes": ["If this gap lies between the filled and the empty d levels of Pd, excitations within that shell can absorb light far below it.", "The onsets rest on HSE06's gap, which is too narrow in such crystals, and leave out excitons, which lower a real edge and so take back much of that error, or reverse it. In our two tests, that gap lay 0.3 and 0.4 eV above the measured edge of absorption.", "Coordinates of k are in the reciprocal axes of the conventional cell.", "The remaining notes are on the crystal's structure and ground state.", "In a crystal of molecules, the gap in r²SCAN+rVV10 was typically 35 to 45% narrower than by G₀W₀ in our tests."], "structure": {"cell": {"a": 7.64, "b": 8.18, "c": 13.529, "alpha": 92.49, "beta": 101.93, "gamma": 104.07}, "sites": [["N", "2i", 0.077, 0.0324, 0.3522], ["N", "2i", 0.2068, 0.2196, 0.479], ["N", "2i", 0.2229, 0.0145, 0.7508], ["N", "2i", 0.4258, 0.8814, 0.7326], ["H", "2i", 0.0174, 0.0136, 0.1935], ["H", "2i", 0.0491, 0.6397, 0.0681], ["H", "2i", 0.055, 0.1806, 0.7515], ["H", "2i", 0.0652, 0.6709, 0.9385], ["H", "2i", 0.1504, 0.8464, 0.0362], ["H", "2i", 0.1838, 0.3455, 0.6121], ["H", "2i", 0.1871, 0.8263, 0.4083], ["H", "2i", 0.2119, 0.4715, 0.5095], ["H", "2i", 0.2647, 0.4623, 0.1366], ["H", "2i", 0.3058, 0.5179, 0.0139], ["H", "2i", 0.3568, 0.0711, 0.5731], ["H", "2i", 0.3336, 0.9057, 0.2304], ["H", "2i", 0.3488, 0.2227, 0.2519], ["H", "2i", 0.4039, 0.4075, 0.5803], ["H", "2i", 0.4026, 0.2664, 0.7914], ["H", "2i", 0.431, 0.6298, 0.7134], ["H", "2i", 0.4555, 0.4157, 0.0937], ["H", "2i", 0.485, 0.2421, 0.3787], ["Pd", "2i", 0.0307, 0.6571, 0.6965], ["C", "2i", 0.0472, 0.7268, 0.0093], ["C", "2i", 0.0416, 0.0445, 0.7454], ["C", "2i", 0.0942, 0.1952, 0.3859], ["C", "2i", 0.1795, 0.9553, 0.4227], ["C", "2i", 0.2433, 0.8583, 0.7277], ["C", "2i", 0.2546, 0.3708, 0.5499], ["C", "2i", 0.2622, 0.0743, 0.5025], ["C", "2i", 0.3139, 0.4273, 0.0704], ["C", "2i", 0.3909, 0.1347, 0.7712], ["C", "2i", 0.4812, 0.9501, 0.24], ["C", "2i", 0.5117, 0.7531, 0.7014], ["O", "2i", 0.1743, 0.1096, 0.0978], ["S", "2i", 0.1725, 0.2233, 0.0129], ["Cl", "2i", 0.1892, 0.4936, 0.8057], ["Cl", "2i", 0.2437, 0.5683, 0.3315]], "relaxed_in": "r²SCAN+rVV10", "starting_structure": "a measured one from the Crystallography Open Database"}, "values": {"refractive_index_at_long_wavelengths": 1.71, "electronic_permittivity": 2.94, "refractive_index_at_589_nm": 1.74, "refractive_index_at_589_nm_by_polarisation": {"at 23° from c": 1.65, "at 36° from a": 1.78, "at 7° from b": 1.8}, "birefringence_at_long_wavelengths": 0.145, "birefringence_at_589_nm": 0.158, "abbe_number": 34, "onset_of_direct_absorption_at_1_per_μm_eV": 4.72, "onset_above_band_gap_eV": 0.06, "onset_of_direct_absorption_at_10_per_μm_eV": 5.21, "direct_absorption_at_589_nm_per_μm": 0, "efficiency_of_an_ideal_solar_cell_0.5_μm_thick_by_direct_absorption_percent": 0.0}, "ground_state": {"method": "r²SCAN+rVV10", "program": "dft", "energy_above_hull_meV_per_atom": 250, "magnetic_order": "none"}, "notes_on_the_results": {"notes": ["Every transition is moved up by 1.22 eV, which makes the least direct gap 4.67 eV, as in HSE06. That is also its band gap, to within 0.02 eV.", "The transition across r²SCAN+rVV10's least direct gap, at the zone-boundary point k = (−0.5, 0.5, 0.5), is weak: its Kane energy 2|p|²/m is 0.05 eV, as a mean over polarisations. That is summed over the 2 transitions within about 0.03 eV of the lowest. The first transition at that point whose mean Kane energy is 1 eV or more lies 1.00 eV higher.", "Some polarisation reaches 1 per μm at 4.68 eV, and at 5.12 eV all of them do, a spread of 0.43 eV. The first polarisation lies at 39° from c and the last at 35° from c, 73° apart. In between, the strongest absorption falls back to 0.61 per μm, at 4.96 eV.", "Up to 12 eV, the mean ε₂, smoothed by 0.1 eV, has peaks of 2.7 at 5.7 eV, 4.2 at 7.2 eV and 2.5 at 8.5 eV."]}, "run_times": {"this_property": ["HSE06 single point with band energies (76 atoms, 8 k-points, bands at 4 k-points): 45 s on 32 vCPUs (Intel Xeon).", "r²SCAN+rVV10 single point with independent-particle optics (76 atoms, 24 k-points, 12-point k-mesh for the optics, 325 bands, k·p interpolation between the k-points): 90 s on 16 vCPUs (Intel Xeon).", "r²SCAN+rVV10 single point with independent-particle optics (76 atoms, 24 k-points, 1 k-point for the optics, 118 empty bands): 32 s on 16 vCPUs (AMD EPYC).", "Together these used 57 vCPU-minutes."]}}